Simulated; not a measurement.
{"formula": "VNi14Pt", "space_group": "P4/mmm", "property": "relaxed structure and formation energy", "method": {"name": "r²SCAN", "program": "dft", "known_error": "On magnetic metals in our tests, it missed measured formation enthalpies by 0.08 eV per atom and volumes by 2% on average. Its competing phases and elements may have used any of our builds. Put on one zero, their energies agreed within 0.13 meV per atom in nine of ten, but about one magnetic run in fifty ended in another state."}, "notes": ["A learned potential took the relaxation's first steps, and DFT finished it. No distortion of lower symmetry was looked for, except any that an order of spins or orbitals brings, so the crystal may be unstable against one.", "The values with spin–orbit coupling rest on a further run, with no atom moved and the spins started along c. All the others leave it out.", "The hull is built from a list of measured and predicted phases of these elements, in the same method. Most of those were relaxed by a learned potential and then loosely by DFT, which in a few left the potential's cell as it was.", "In our tests the cohesive energies of 22 transition metals missed by 0.4 eV per atom on average, and a compound carries its elements' errors in proportion.", "The states at the Fermi level are averaged over about 0.1 eV.", "A label such as Ni1 counts that element's sites, in the structure's order.", "The formation energy is relative to bcc V, ferromagnetic fcc Ni and fcc Pt.", "Our list of phases has no other structure of this formula, so none was compared.", "r²SCAN can give a metal moments that are too large, or that the real one lacks, and can choose the wrong order."], "caution": "Some of these results are doubtful; see the notes after them.", "values": {"formation_energy_eV_per_atom": -0.033, "energy_above_hull_meV_per_atom": 62, "cohesive_energy_eV_per_atom": 4.75, "band_gap_eV": 0.0, "states_at_fermi_level_per_eV_per_atom": 1.4, "unenhanced_sommerfeld_coefficient_mJ_per_K2_per_mol_of_atoms": 3.31, "density_g_per_cm3": 10.1, "volume_Å3_per_atom": 10.98, "magnetic_order": "ferrimagnetic", "kind_of_order_is_decided_in_this_method": false, "net_moment_μB_per_formula_unit": 7.02, "formation_energy_with_spin_orbit_eV_per_atom": -0.034, "band_gap_with_spin_orbit_eV": 0.0, "states_at_fermi_level_with_spin_orbit_per_eV_per_atom": 1.38, "dimensions_of_bonding": 3, "is_polar": false, "nearest_neighbours_Å": {"Ni–Ni": 2.45, "Ni–Pt": 2.5, "V–Ni": 2.5}, "neighbours": {"V": "12 Ni (4 at 2.50 and 8 at 2.51 Å) [cuboctahedron]", "Ni1, Ni2 and Ni3": "12 Ni at 2.45 to 2.50 Å [cuboctahedron]", "Ni4": "2 V at 2.50 Å, 2 Pt at 2.50 Å and 8 Ni at 2.53 Å [cuboctahedron]", "Ni5": "10 Ni at 2.45 to 2.53 Å, 1 V at 2.51 Å and 1 Pt at 2.54 Å [cuboctahedron]", "Pt": "12 Ni (4 at 2.50 and 8 at 2.54 Å) [cuboctahedron]"}, "shortest_distances_of_other_pairs_Å": {"V–Pt": 3.53}, "lowest_mixture_of_other_formulas": [{"formula": "Ni", "share_of_atoms": 0.75}, {"formula": "VNi2Pt", "space_group": "I-4m2", "share_of_atoms": 0.25, "formation_energy_eV_per_atom": -0.38, "structure_is_from": "Alexandria"}], "energy_above_that_mixture_meV_per_atom": 62}, "structure": {"cell": {"a": 4.992, "c": 7.047}, "sites": [["V", "1a", 0, 0, 0], ["Ni", "1b", 0, 0, 0.5], ["Ni", "1d", 0.5, 0.5, 0.5], ["Ni", "2e", 0, 0.5, 0.5], ["Ni", "2f", 0, 0.5, 0], ["Ni", "8r", 0.2468, 0.2468, 0.2564], ["Pt", "1c", 0.5, 0.5, 0]], "relaxed_in": "r²SCAN", "before_relaxation": {"source": "a calculated one from the Alexandria database", "space_group": "P4/mmm", "cell": {"a": 5.068, "c": 7.045}, "sites": [["V", "1a", 0, 0, 0], ["Ni", "1b", 0, 0, 0.5], ["Ni", "1d", 0.5, 0.5, 0.5], ["Ni", "2e", 0, 0.5, 0.5], ["Ni", "2f", 0, 0.5, 0], ["Ni", "8r", 0.2458, 0.2458, 0.2544], ["Pt", "1c", 0.5, 0.5, 0]]}}, "notes_on_the_results": {"notes": ["The magnetic order is undecided, since the lowest states are too close to rank with confidence."]}, "run_times": {"relaxation_and_ground_state": ["The learned potential PET-OMat, first guess at the structure, which DFT may not use (16 atoms): 6 s on 4 vCPUs (AMD EPYC).", "r²SCAN single point, 33 runs (16 atoms): from 14 s (256 k-points, light settings) to 3.1 min (256 k-points, spin-polarised, light settings) on 4 vCPUs (Intel Xeon), summing to 53 min.", "r²SCAN single point, 42 runs (16 atoms, spin-polarised): from 23 s to 2.9 min (both of those: 256 k-points, light settings) on 16 vCPUs (Intel Xeon), summing to 43 min.", "r²SCAN relaxation, 2 runs (16 atoms, 216 k-points, spin-polarised): 21 s (2 steps) and 32 s (5 steps) on 16 vCPUs (Intel Xeon).", "r²SCAN single point with band energies (16 atoms, 1,210 k-points, bands at 144 k-points, spin-polarised): 63 s on 16 vCPUs (Intel Xeon).", "r²SCAN single point with density of states (16 atoms, 108 k-points, 864-point k-mesh for the density of states, spin-polarised): 34 s on 16 vCPUs (Intel Xeon).", "r²SCAN+SOC single point with density of states (16 atoms, 108 k-points, 864-point k-mesh for the density of states): 77 s on 16 vCPUs (Intel Xeon).", "Together these used 16 vCPU-hours."]}}